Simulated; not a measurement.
{"formula": "C8H17N5O5Zn", "space_group": "C2", "property": "electric field gradients and quadrupole couplings", "method": {"name": "r²SCAN+rVV10", "program": "dft", "known_error": "In our tests on 74 crystals, 83 quadrupole couplings of various elements lay typically 10% from the measured ones, and within 25% four times in five, though small ones can be far off."}, "notes": ["The gradients are for atoms at rest. Vzz is the tensor's principal value of largest size. A coupling is the size of eQVzz/h, for the isotope's tabulated quadrupole moment Q (Stone, IAEA, INDC(NDS)-0833, 2021). A site's number counts its element's sites in the structure's order.", "Our tests had no ²H, and no ¹⁴N in a molecule. Where water or a CH₃, NH₃ or NH₄ group turns, a measured coupling is an average, and can be far smaller.", "The remaining notes are on the crystal's structure and ground state.", "In a crystal of molecules, the gap in r²SCAN+rVV10 was typically 35 to 45% narrower than by G₀W₀ in our tests."], "caution": "Some of these results are doubtful; see the notes after them.", "values": {"sites": {"Zn": {"Vzz_1e21_V_per_m2": 2.91, "asymmetry": 0.95, "isotope": "67Zn", "quadrupole_coupling_size_MHz": 8.58, "highest_NQR_line_MHz": 2.29}, "C1": {"Vzz_1e21_V_per_m2": -1.95, "asymmetry": 0.94}, "C2": {"Vzz_1e21_V_per_m2": 1.26, "asymmetry": 0.64}, "C3": {"Vzz_1e21_V_per_m2": 2.57, "asymmetry": 0.43}, "C4": {"Vzz_1e21_V_per_m2": 3.95, "asymmetry": 0.52}, "C5": {"Vzz_1e21_V_per_m2": 2.97, "asymmetry": 0.18}, "C6": {"Vzz_1e21_V_per_m2": 2.38, "asymmetry": 0.25}, "C7": {"Vzz_1e21_V_per_m2": 1.21, "asymmetry": 0.51}, "C8": {"Vzz_1e21_V_per_m2": 1.29, "asymmetry": 0.93}, "O1": {"Vzz_1e21_V_per_m2": -11.2, "asymmetry": 0.8, "isotope": "17O", "quadrupole_coupling_size_MHz": 6.93, "highest_NQR_line_MHz": 1.89}, "O2": {"Vzz_1e21_V_per_m2": -12.9, "asymmetry": 0.55, "isotope": "17O", "quadrupole_coupling_size_MHz": 8.0, "highest_NQR_line_MHz": 2.28}, "O3": {"Vzz_1e21_V_per_m2": 10.5, "asymmetry": 0.87, "isotope": "17O", "quadrupole_coupling_size_MHz": 6.48, "highest_NQR_line_MHz": 1.75}, "O4": {"Vzz_1e21_V_per_m2": -11.4, "asymmetry": 0.9, "isotope": "17O", "quadrupole_coupling_size_MHz": 7.06, "highest_NQR_line_MHz": 1.9}, "O5": {"Vzz_1e21_V_per_m2": -13.4, "asymmetry": 0.32, "isotope": "17O", "quadrupole_coupling_size_MHz": 8.26, "highest_NQR_line_MHz": 2.43}, "N1": {"Vzz_1e21_V_per_m2": -7.14, "asymmetry": 0.71, "Vzz_axis": "at 40° to its shortest bond (to C)", "isotope": "14N", "quadrupole_coupling_size_MHz": 3.53, "highest_NQR_line_MHz": 3.28}, "N2": {"Vzz_1e21_V_per_m2": 5.61, "asymmetry": 0.81, "Vzz_axis": "at 50° to its shortest bond (to C)", "isotope": "14N", "quadrupole_coupling_size_MHz": 2.77, "highest_NQR_line_MHz": 2.65}, "N3": {"Vzz_1e21_V_per_m2": -8.94, "asymmetry": 0.54, "Vzz_axis": "at 50° to its shortest bond (to N)", "isotope": "14N", "quadrupole_coupling_size_MHz": 4.42, "highest_NQR_line_MHz": 3.91}, "N4": {"Vzz_1e21_V_per_m2": -8.3, "asymmetry": 0.58, "Vzz_axis": "at 52° to its shortest bond (to N)", "isotope": "14N", "quadrupole_coupling_size_MHz": 4.1, "highest_NQR_line_MHz": 3.67}, "N5": {"Vzz_1e21_V_per_m2": -8.65, "asymmetry": 0.04, "Vzz_axis": "at 71° to its shortest bond (to C)", "isotope": "14N", "quadrupole_coupling_size_MHz": 4.28, "highest_NQR_line_MHz": 3.25}, "H1": {"Vzz_1e21_V_per_m2": 2.26, "asymmetry": 0.15, "isotope": "2H", "quadrupole_coupling_size_MHz": 0.156, "highest_NQR_line_MHz": 0.123}, "H2": {"Vzz_1e21_V_per_m2": 3.45, "asymmetry": 0.09, "isotope": "2H", "quadrupole_coupling_size_MHz": 0.238, "highest_NQR_line_MHz": 0.184}, "H3": {"Vzz_1e21_V_per_m2": 3.37, "asymmetry": 0.12, "isotope": "2H", "quadrupole_coupling_size_MHz": 0.233, "highest_NQR_line_MHz": 0.182}, "H4": {"Vzz_1e21_V_per_m2": 2.4, "asymmetry": 0.16, "isotope": "2H", "quadrupole_coupling_size_MHz": 0.166, "highest_NQR_line_MHz": 0.131}, "H5": {"Vzz_1e21_V_per_m2": 2.69, "asymmetry": 0.04, "isotope": "2H", "quadrupole_coupling_size_MHz": 0.186, "highest_NQR_line_MHz": 0.141}, "H6": {"Vzz_1e21_V_per_m2": 3.1, "asymmetry": 0.11, "isotope": "2H", "quadrupole_coupling_size_MHz": 0.214, "highest_NQR_line_MHz": 0.166}, "H7": {"Vzz_1e21_V_per_m2": 2.61, "asymmetry": 0.06, "isotope": "2H", "quadrupole_coupling_size_MHz": 0.18, "highest_NQR_line_MHz": 0.138}, "H8": {"Vzz_1e21_V_per_m2": 2.62, "asymmetry": 0.04, "isotope": "2H", "quadrupole_coupling_size_MHz": 0.181, "highest_NQR_line_MHz": 0.137}, "H9": {"Vzz_1e21_V_per_m2": 3.11, "asymmetry": 0.11, "isotope": "2H", "quadrupole_coupling_size_MHz": 0.215, "highest_NQR_line_MHz": 0.167}, "H10": {"Vzz_1e21_V_per_m2": 2.72, "asymmetry": 0.06, "isotope": "2H", "quadrupole_coupling_size_MHz": 0.188, "highest_NQR_line_MHz": 0.144}, "H11": {"Vzz_1e21_V_per_m2": 2.6, "asymmetry": 0.05, "isotope": "2H", "quadrupole_coupling_size_MHz": 0.179, "highest_NQR_line_MHz": 0.137}, "H12": {"Vzz_1e21_V_per_m2": 2.71, "asymmetry": 0.03, "isotope": "2H", "quadrupole_coupling_size_MHz": 0.187, "highest_NQR_line_MHz": 0.142}, "H13": {"Vzz_1e21_V_per_m2": 2.77, "asymmetry": 0.04, "isotope": "2H", "quadrupole_coupling_size_MHz": 0.191, "highest_NQR_line_MHz": 0.145}, "H14": {"Vzz_1e21_V_per_m2": 2.62, "asymmetry": 0.07, "isotope": "2H", "quadrupole_coupling_size_MHz": 0.181, "highest_NQR_line_MHz": 0.139}, "H15": {"Vzz_1e21_V_per_m2": 2.58, "asymmetry": 0.05, "isotope": "2H", "quadrupole_coupling_size_MHz": 0.178, "highest_NQR_line_MHz": 0.136}, "H16": {"Vzz_1e21_V_per_m2": 2.75, "asymmetry": 0.02, "isotope": "2H", "quadrupole_coupling_size_MHz": 0.19, "highest_NQR_line_MHz": 0.144}, "H17": {"Vzz_1e21_V_per_m2": 2.81, "asymmetry": 0.03, "isotope": "2H", "quadrupole_coupling_size_MHz": 0.194, "highest_NQR_line_MHz": 0.147}}}, "structure": {"cell": {"a": 22.652, "b": 7.621, "c": 6.969, "beta": 90.53}, "sites": [["Zn", "4c", 0.0715, 0.0053, 0.2348], ["C", "4c", 0.05, 0.3913, 0.2015], ["C", "4c", 0.1108, 0.4349, 0.1384], ["C", "4c", 0.1461, 0.2819, 0.0591], ["C", "4c", 0.1595, 0.8735, 0.9909], ["C", "4c", 0.1859, 0.2002, 0.3762], ["C", "4c", 0.1938, 0.0006, 0.1182], ["C", "4c", 0.2183, 0.9033, 0.2953], ["C", "4c", 0.218, 0.0399, 0.4582], ["O", "4c", 0.0075, 0.8536, 0.7739], ["O", "4c", 0.0877, 0.9093, 0.4926], ["O", "4c", 0.1033, 0.8655, 0.0154], ["O", "4c", 0.1347, 0.6113, 0.5858], ["O", "4c", 0.1876, 0.7785, 0.8801], ["N", "4c", 0.0086, 0.5084, 0.2436], ["N", "4c", 0.0282, 0.2298, 0.2267], ["N", "4c", 0.0278, 0.2483, 0.7143], ["N", "4c", 0.0389, 0.4148, 0.7049], ["N", "4c", 0.1556, 0.1385, 0.1986], ["H", "4c", 0.001, 0.7233, 0.2339], ["H", "4c", 0.0399, 0.8636, 0.8677], ["H", "4c", 0.0549, 0.914, 0.5838], ["H", "4c", 0.1055, 0.7897, 0.5144], ["H", "4c", 0.1076, 0.5362, 0.0277], ["H", "4c", 0.1025, 0.5337, 0.6286], ["H", "4c", 0.1239, 0.2272, 0.9325], ["H", "4c", 0.1344, 0.4958, 0.2592], ["H", "4c", 0.1533, 0.6589, 0.7036], ["H", "4c", 0.1535, 0.2556, 0.4744], ["H", "4c", 0.1894, 0.3323, 0.0154], ["H", "4c", 0.19, 0.7918, 0.3298], ["H", "4c", 0.1956, 0.988, 0.5835], ["H", "4c", 0.2174, 0.3028, 0.3376], ["H", "4c", 0.2299, 0.0591, 0.0359], ["H", "4c", 0.2371, 0.5744, 0.5003], ["H", "4c", 0.2378, 0.3517, 0.7327]], "relaxed_in": "r²SCAN+rVV10", "starting_structure": "a measured one from the Crystallography Open Database"}, "ground_state": {"method": "r²SCAN+rVV10", "program": "dft", "energy_above_hull_meV_per_atom": 160, "magnetic_order": "none"}, "notes_on_the_results": {"notes": ["By Löwdin's projections, N3's p orbital along the axis of Vzz holds 1.48 electrons, and the two across it 1.06 each on average; N4's p orbital along the axis of Vzz holds 1.45 electrons, and the two across it 1.08 each on average; N5's p orbital along the axis of Vzz holds 1.65 electrons, and the two across it 1.16 each on average. These counts move charge from anions to cations, so they compare only between sites with like neighbours, and to about 0.03 electron. In our tests such counts followed large changes of a gradient, but not always those of about 10%.", "Where the asymmetry is near 1, Vzz's sign and axis say little.", "The remaining notes are on the crystal's structure and ground state.", "Its volume ends 5% smaller than in the measured structure from which it began. The calculation leaves out thermal and zero-point expansion."]}, "run_times": {"this_property": ["r²SCAN+rVV10 single point with electric field gradients (72 atoms, 75 k-points): 55 s on 16 vCPUs (Intel Xeon).", "r²SCAN+rVV10 single point (72 atoms, 75 k-points): 1.8 min on 16 vCPUs (Intel Xeon).", "Together these used 43 vCPU-minutes."]}}